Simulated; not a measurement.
{"formula": "La3Zn2Ga4", "space_group": "C2/m", "property": "plasma frequency and Fermi velocity", "method": {"name": "r²SCAN", "program": "The DFT code and BoltzTraP2 26.3.1", "known_error": "In our tests on 28 metals, its plasma frequencies missed the measured ones by 13% in the median and were mostly too high, most of all in the magnets Fe and FeSn, at 1.7 and 2.6 times the measured."}, "notes": ["BoltzTraP2 interpolated the bands from 16764 irreducible k-points. The sums over the Fermi surface are at 300 K, without spin–orbit coupling. The plasma frequency is Drude's, unscreened. All electrons are taken to have one mean free path λ, which isn't calculated. Correlations that make electrons heavier are left out."], "values": {"plasma_frequency_eV": 2.59, "rms_fermi_velocity_1e5_m_per_s": 3.3, "resistivity_times_mean_free_path_1e-16_ohm_m2": 27.0, "lowest_plasma_frequency_eV": 2.02, "highest_plasma_frequency_eV": 2.89, "resistivity_times_mean_free_path_along_best_axis_1e-16_ohm_m2": 21.9, "resistivity_times_mean_free_path_along_worst_axis_1e-16_ohm_m2": 43.7}, "structure": {"cell": {"a": 11.472, "b": 4.391, "c": 8.713, "beta": 102.39}, "sites": [["La", "2a", 0, 0, 0], ["La", "4i", 0.3351, 0, 0.3323], ["Zn", "4i", 0.3872, 0, 0.7184], ["Ga", "4i", 0.0666, 0, 0.4009], ["Ga", "4i", 0.2926, 0, 0.958]], "relaxed_in": "r²SCAN", "starting_structure": "a calculated one from the Alexandria database"}, "ground_state": {"method": "r²SCAN", "program": "dft", "energy_above_hull_meV_per_atom": 29, "magnetic_order": "none"}, "notes_on_the_results": {"notes": ["The plasma frequency is 2.89 eV along b, 2.76 at 9° from [10−1] and 2.02 at 24° from the normal to the ab plane, with a root mean square of 2.59. On their own k-mesh, these sums have 0.56 states per eV and atom at the Fermi level.", "The resistivity times λ is 21.9 × 10⁻¹⁶ Ω m² along b, 23.6 at 10° from a and 43.7 at 10° from the normal to the ab plane, with a harmonic mean of 27.0."]}, "run_times": {"this_property": ["r²SCAN single point with band energies, 18 runs (9 atoms, 225 k-points): from 11 s (bands at 112 k-points) to 76 s (bands at 2,395 k-points) on 16 vCPUs (AMD EPYC), summing to 14 min.", "BoltzTraP2, band interpolation and Boltzmann transport, 4 runs (9 atoms, 7 bands): from 3 s (112 irreducible k-points) to 17 s (2,023 irreducible k-points) on 4 vCPUs (AMD EPYC), summing to 29 s.", "BoltzTraP2, band interpolation and Boltzmann transport, 2 runs (9 atoms, 7 bands): 76 s (5,521 irreducible k-points) and 15 min (16,764 irreducible k-points) on 32 vCPUs.", "Together these used 12 vCPU-hours."]}}